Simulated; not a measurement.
{"formula": "SnH2I2", "space_group": "C2/m", "property": "refractive index and optical absorption", "method": {"name": "r²SCAN+rVV10 by independent particles, moved to HSE06's gap, without excitons, local fields, phonons or spin–orbit coupling", "program": "dft", "known_error": "In our tests on 54 crystals with direct gaps over 1.2 eV, it missed the refractive index measured below the gap by 3% on average, while Abbe numbers were about a quarter too high, and absorption near the edge was often only half the measured."}, "notes": ["Local fields would lower the index and the absorption most for light polarised perpendicular to its chains. If p, d or f levels of I form a band edge, spin–orbit coupling mixes them, which can brighten a weak or forbidden transition, though not one that parity forbids, and can shrink the spread between polarisations.", "The onsets share the error of HSE06's gap. In our tests on 31 oxides and halides of Zn, Cd, Ga, In, Ge, Sn or Sb, HSE06's gap was nearly always narrower than the measured one, by 0.55 eV on average.", "Coordinates of k are in the reciprocal axes of the conventional cell.", "The remaining notes are on the crystal's structure and ground state.", "The gap in r²SCAN+rVV10 is typically 20 to 30% too narrow, by our tests."], "caution": "Some of these results are doubtful; see the notes after them.", "structure": {"cell": {"a": 7.65, "b": 11.916, "c": 7.613, "beta": 112.3}, "sites": [["Sn", "4g", 0, 0.1615, 0], ["H", "4i", 0.3262, 0, 0.3428], ["H", "4i", 0.3769, 0, 0.276], ["I", "8j", 0.2492, 0.1757, 0.7482]], "relaxed_in": "r²SCAN+rVV10", "starting_structure": "a calculated one from the Open Quantum Materials Database"}, "values": {"refractive_index_at_long_wavelengths": 2.19, "electronic_permittivity": 4.78, "refractive_index_at_589_nm": 2.37, "refractive_index_at_589_nm_by_polarisation": {"at 47° from c": 2.23, "along b": 2.35, "at 25° from a": 2.53}, "birefringence_at_long_wavelengths": 0.223, "birefringence_at_589_nm": 0.303, "abbe_number": null, "onset_of_direct_absorption_at_1_per_μm_eV": 2.69, "onset_above_band_gap_eV": 0.54, "onset_of_direct_absorption_at_10_per_μm_eV": 3.28, "direct_absorption_at_589_nm_per_μm": 0, "efficiency_of_an_ideal_solar_cell_0.5_μm_thick_by_direct_absorption_percent": 6.9}, "ground_state": {"method": "r²SCAN+rVV10", "program": "dft", "energy_above_hull_meV_per_atom": 65, "magnetic_order": "none"}, "notes_on_the_results": {"notes": ["Every transition is moved up by 0.45 eV, which makes the least direct gap 2.66 eV, as in HSE06. The band gap in HSE06 is 2.15 eV, and without phonons nothing is absorbed between the two.", "The transition across r²SCAN+rVV10's least direct gap, at a point near k = (0.37, 0, 0.27), is weak: its Kane energy 2|p|²/m is 0.30 eV, as a mean over polarisations. The first transition at that point whose mean Kane energy is 1 eV or more lies 0.95 eV higher.", "Some polarisation reaches 1 per μm at 2.66 eV, and at 3.40 eV all of them do, a spread of 0.73 eV. The first polarisation lies along b and the last at 11° from c, 90° apart.", "Up to 10 eV, the mean ε₂, smoothed by 0.1 eV, has peaks of 7.3 at 4.5 eV, 7.5 at 5.6 eV and 3.5 at 9.5 eV.", "The mean index rises by 0.2057 from 656 to 486 nm, for an Abbe number of 6.7, which doesn't count, since the crystal absorbs at or near those wavelengths.", "Sunlight (AM1.5G) offers 11.6 mA/cm² above the band gap of 2.15 eV, of which a film 500 nm thick on a mirror, with no reflection at its front, absorbs 4.1 by direct transitions. With only the radiative loss of a perfect absorber with that gap, a film's efficiency would be 6.9%. With so indirect a gap a real film also absorbs with a phonon's help, as silicon does, and could be far more efficient.", "Spin–orbit coupling, which is left out, narrows the least direct gap by 0.09 eV, and may move the onsets by as much."]}, "run_times": {"this_property": ["HSE06 single point with band energies (10 atoms, 30 k-points, bands at 7 k-points): 14 s on 16 vCPUs (Intel Xeon).", "r²SCAN+rVV10 single point with independent-particle optics (10 atoms, 63 k-points, 106 bands, k·p interpolation between the k-points): 85 s on 4 vCPUs (Intel Xeon).", "r²SCAN+rVV10 single point with independent-particle optics (10 atoms, 63 k-points, 1 k-point for the optics, 20 empty bands): 33 s on 4 vCPUs (Intel Xeon).", "Together these used 12 vCPU-minutes."]}}